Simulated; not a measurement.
{"property": "capture of carriers at a defect's level", "host": "In₀.₅Ga₀.₅As, with In and Ga in alternate (001) planes (the real alloy is mostly random)", "formula": "InGaAs2", "space_group": "P-4m2", "defect": "a vacancy of Ga", "symbol": "v_Ga", "level": "(-1/-2)", "series": ["Capture at the levels of v_Ga in In₀.₅Ga₀.₅As, with In and Ga in alternate (001) planes (the real alloy is mostly random)", "Capture at the (-1/-2) level of v_Ga in In₀.₅Ga₀.₅As, with In and Ga in alternate (001) planes (the real alloy is mostly random), alone and with a neighbouring defect", "Capture at the (-1/-2) level of defects on a site of Ga in In₀.₅Ga₀.₅As, with In and Ga in alternate (001) planes (the real alloy is mostly random)", "Capture at the (-1/-2) level of a vacancy on a cation's site, in several hosts"], "method": "Every value is calculated by DFT, and not measured, in our plane-wave PAW DFT code. Each is under its method's name: the screened hybrid HSE06; DD-r²SCAN, which is r²SCAN with a share of 1/ε∞ = 0.086 of unscreened exact exchange; the middle-range hybrid HISS; or plain r²SCAN, whose gap is too narrow. The cell has 216 sites, on r²SCAN's lattice, with one mean-value k-point and smooth cutoffs centred on 300 eV (HSE06 and HISS) and 360 eV (DD-r²SCAN and r²SCAN). The defect's runs and the band edges take large frozen cores for As. Each charge's start came from a search of many sites, shapes and spins in r²SCAN and HSE06, on an earlier build. HSE06 relaxed those starts. To find two states that a downhill path joins, one charge's structure is then given the other charge and relaxed. Each method relaxed both states at those spins, and followed each along the line through the minima, with closed shells kept unpolarised. Lower electronic states were searched for at both minima's structures, and not at the other points. The points take a looser SCF tolerance than the default, which moved a test's energy by under 0.2 meV. Where the carrier leaves its orbital on the defect, the difference of the two curves is extended as a straight line. Levels have Kumagai and Oba's correction (Phys. Rev. B 89, 195205), and count from that method's own band edges. The ions beyond the cell are added, as a second vibration that a point charge displaces, to the relaxation energies, Huang–Rhys factors, light, barriers and cross-sections. Cross-sections follow Alkauskas, Yan and Van de Walle (Phys. Rev. B 90, 075202), on each method's anharmonic curves. All take HSE06's electron–phonon coupling with the bands within 26 meV of the edge, uncorrected for the cell's charge, and a point charge's Sommerfeld factor at HSE06's harmonic mean mass. That analysis is by our own code. There is no spin–orbit coupling, dispersion term, vibrational entropy or narrowing of the gap by vibrations.", "lab_check": {"result": "This kind missed most of the marks that were set before it was compared with measurements. Only its levels passed. The figures are HSE06's, mostly for Si, Ge and GaN, and no gate oxide or silicon nitride was checked.", "levels": "Passed in HSE06 and DD-r²SCAN, and missed in the other two. 55 of 57 were found, and missed by 0.13 eV on average (10% of the gap), and by up to 0.67. DD-r²SCAN's missed by 0.13, HISS's by 0.18 and r²SCAN's by 0.28. Differences within a host missed by 0.14 eV, which is 90% of their mean size, though those over 0.2 eV had the right sign in 93% of pairs. The only three in oxides (Ga₂O₃ and ZnO) were all about 0.4 eV too shallow (34 to 71% of their depth). HSE06's gaps of GaN and AlN are 8% too narrow, and the other hybrids' 5 to 16% too wide. Oxides' gaps may be further off.", "relaxation_energies": "Missed. 20 were too large by 0.17 eV on average (53% of the measured mean), as an offset and not a factor, and the other hybrids' were larger still. In GaN about 0.07 eV of that comes from how the measured ones are defined. Changes within a host were good to 28%, and those over 0.1 eV had the right sign in 96% of pairs. Ten phonon energies were 37% too low, largely as they leave out the ions beyond the cell.", "light": "Missed. All 16 energies were too low, by 0.45 eV on average (17%; DD-r²SCAN's missed by 12% and HISS's by 11%) and by up to 1.3 in ZnO, though changes over 0.2 eV within a host all had the right sign. Ten widths in GaN were within 11% on average, but their order was unreliable.", "cross_sections": "Missed badly. 30 of 44 got a value. The 16 that release under three times their relaxation energy were off by a median factor of 10, and by up to 10⁵. The other 14 were off by a median factor of about 6,000, and by up to 10¹⁰ or more, nearly all too low, as were all 7 at attractive centres.", "barriers": "Missed. The cross-sections' own had a value for only 11, which missed by 0.02 eV on average, or as much as their size. Of the 16 classical barriers on the curves, 8 were under 0.1 eV, and the rest were 0.12 to 2.3 eV. So a high barrier or a small cross-section here doesn't show that the real capture is slow."}, "known_error": "A random sample, of 69 levels of 25 defects, was repeated in HSE06 in a cell about twice as large, at one k-point. In gaps over 2 eV the levels moved by 0.3% of the gap on average, the relaxation energies by 1.5% of their mean and the barriers by 5% of theirs. In narrower gaps those were 1.3%, 7% and 27%, the last mostly in a few cases. Cross-sections typically moved under twofold, but at worst by over 10⁵ (in Ge). By the later, fuller set of those repeats, about one in nine distances between the minima, and one in seven Huang–Rhys factors, moved by 10% or more. Searching 26 crossings in all coordinates changed their barriers by about 20% of their mean, and lowered 5 by over 0.1 eV. In a small cell, VASP's HSE06 repeated 172 sums of the two relaxation energies to 0.3% of their mean in the wider gaps, and to 0.5% in the narrower. In one more it ended in another electronic state, and was 55% higher. A barrier that rests on an extended curve is rough. Searching 61 defects again, with three times the random moves, found a lower state at 7 of their 183 stable charges (4%).", "definitions": "Q is the mass-weighted distance along the straight line from the higher charge's minimum (x = 0) to the lower's (x = 1). A charge's relaxation energy is its energy at the other's structure above its own minimum. Its phonon energy is from the cell's curvature along Q about that minimum, and its Huang–Rhys factor counts the phonons in its relaxation. A barrier on the curves is the least classical energy at which the two states meet, with the carrier at its band's edge. Tunnelling or a crossing off the line can make a real activation energy far lower, and a repulsive centre's field adds to it. Marcus's is (released − λ)²/4λ, for the mean relaxation energy λ, where the two are within twofold. A capture is inverted if it releases more than the final charge's relaxation energy. Light's energies are vertical ones, between the level and that band's edge. They're given where they lie in the gap and both charges keep the carrier on the defect, and don't show that it glows. A width is at half height, for a Gaussian. It takes one vibration along the line for all those in the cell, and so is narrower than they would give wherever soft and stiff ones both take part. A cross-section is for direct capture by many phonons alone, into one final structure, and is the coefficient over √(3kT/m), with the density-of-states mass. It leaves out capture through excited or hydrogen-like states, other vibrations, Auger capture and light, so a real one can be far larger. The carrier is taken to be in its band, though many oxides trap holes by themselves. A host's atom between the sites, with an empty site beside it, has sometimes just swung aside by about 1 Å, with its bonds whole. A small v is a vacancy.", "notes_with_values_in_HSE06_unless_they_name_another_method": ["Some of these results are doubtful; see the notes after them."], "band_gap_eV": {"HSE06": 0.63, "DD-r²SCAN": 0.65, "HISS": 0.95, "r²SCAN": 0.3}, "level_above_valence_band_eV": {"HSE06": 0.35, "DD-r²SCAN": 0.38, "HISS": 0.55, "r²SCAN": 0.24}, "distance_between_the_minima_u½Å": {"HSE06": 6.89, "DD-r²SCAN": 6.59, "HISS": 9.13, "r²SCAN": 2.98}, "longest_move_of_an_atom_Å": {"HSE06": 0.33, "DD-r²SCAN": 0.32, "HISS": 0.45, "r²SCAN": 0.15}, "part_of_each_relaxation_energy_from_ions_beyond_the_cell_eV": 0.02, "states": [{"charge": -1, "net_spin_μB": 0, "structure_in_HSE06": "A 4-fold site of Ga is empty.", "relaxation_is_a_rough_one_from_an_extended_curve_in": "r²SCAN", "relaxation_energy_eV": {"HSE06": 0.12, "DD-r²SCAN": 0.1, "r²SCAN": 0.08}, "phonon_energy_meV": {"HSE06": 8, "DD-r²SCAN": 8, "r²SCAN": 8}, "Huang_Rhys_factor": {"HSE06": 13.0, "DD-r²SCAN": 11.0, "r²SCAN": 8.2}}, {"charge": -2, "net_spin_μB": 1, "structure_in_HSE06": "A 4-fold site of Ga is empty.", "relaxation_energy_eV": {"HSE06": 0.24, "DD-r²SCAN": 0.22, "HISS": 0.42, "r²SCAN": 0.05}, "phonon_energy_meV": {"HSE06": 9, "DD-r²SCAN": 9, "r²SCAN": 8}, "Huang_Rhys_factor": {"HSE06": 26.0, "DD-r²SCAN": 23.0, "r²SCAN": 4.5}}], "electron_capture": {"reaction": "v_Ga(-1) + e⁻ → v_Ga(-2)", "centre": "repulsive", "energy_released_eV": {"HSE06": 0.28, "DD-r²SCAN": 0.27, "HISS": 0.4, "r²SCAN": 0.06}, "barrier_rests_on_an_extended_curve_in": "DD-r²SCAN", "barrier_on_the_curves_eV": {"HSE06": 0.0, "DD-r²SCAN": 0.0, "r²SCAN": 0.0}, "Marcus's_barrier_eV": {"r²SCAN": 0.0}, "emitted_light_eV": {"DD-r²SCAN": 0.06}, "absorbed_light_that_frees_the_carrier_eV": {"HSE06": 0.4, "DD-r²SCAN": 0.37}, "no_cross_section": "No usable electron–phonon coupling was obtained."}, "hole_capture": {"reaction": "v_Ga(-2) + h⁺ → v_Ga(-1)", "centre": "attractive", "energy_released_eV": {"HSE06": 0.35, "DD-r²SCAN": 0.38, "HISS": 0.55, "r²SCAN": 0.24}, "barrier_rests_on_an_extended_curve_in": "HSE06, DD-r²SCAN and r²SCAN", "barrier_on_the_curves_eV": {"HSE06": "0.0 to 0.2, by where the extension begins", "DD-r²SCAN": 0.04, "r²SCAN": "0.1 to 0.5, by where the extension begins"}, "Marcus's_barrier_eV": {"r²SCAN": 0.12}, "emitted_light_eV": {"HSE06": 0.23, "DD-r²SCAN": 0.28}, "absorbed_light_that_frees_the_carrier_eV": {"HSE06": 0.59, "DD-r²SCAN": 0.59, "r²SCAN": 0.29}, "doubts_on_the_cross_section": "An attractive centre often captures much faster through its hydrogen-like states. A value over 9.6e-14 cm² passes what s-wave scattering allows at 300 K, so it only shows that the capture is very fast.", "direct_multiphonon_cross_section_at_300_K_cm²": {"DD-r²SCAN": 1.2e-13}, "in_HSE06": {"coupling_eV_per_u½Å": 0.0091, "coupling_taken_at": "v_Ga(-1)", "Sommerfeld_factor_at_300_K": 6.9}}, "agreement_between_methods": {"the_level_lies": {"in the gap's upper half": "HSE06, DD-r²SCAN, HISS and r²SCAN"}, "the_electron's_capture_is": {"inverted": "HSE06, DD-r²SCAN and r²SCAN"}, "the_hole's_capture_is": {"inverted": "HSE06, DD-r²SCAN and r²SCAN"}, "range_of_λ_among_the_hybrids_as_percent_of_its_mean": 13}, "atoms_in_HSE06": {"orbital_that_takes_the_carrier": "By Löwdin's projections at x = 0.5 and one k-point, which can make like atoms differ, it has 33% on As3 (mostly p) and 11% on As2 (mostly p), and 16% on the half of the atoms that is furthest from the defect.", "bonds_and_near_distances_that_change_most_Å_from_-1_to_-2": ["As4–As3 4.259 → 3.805", "As2–As1 3.757 → 4.017", "As4–As1 3.744 → 3.558", "Ga2–As7 2.484 → 2.520", "Ga1–As8 2.484 → 2.520", "As9–In1 2.614 → 2.648", "In2–As10 2.614 → 2.648", "Ga1–As6 2.486 → 2.518", "As5–Ga2 2.486 → 2.518"], "shortest_distances_between_a_vacancy's_neighbours_Å": ["As–As 3.74 → 3.56 (4.01 in the perfect crystal)", "As–As 3.74 → 3.56 (4.01 in the perfect crystal)", "As–As 3.75 → 3.77 (4.01 in the perfect crystal)", "As–As 3.76 → 3.77 (4.01 in the perfect crystal)", "As–As 3.76 → 4.02 (4.15 in the perfect crystal)", "As–As 4.26 → 3.81 (4.15 in the perfect crystal)"], "columns": "atom | place at x = 0, in Å from the defect's middle | move to x = 1, in Å | moments at x = 0 and 1, in μB | Bader charges likewise", "nearest_atoms": ["As1 | 0.00 1.87 1.11 | 0.00 0.01 0.06 | 0.00 0.01 | -0.66 -0.65", "As2 | 0.00 -1.89 1.11 | 0.00 -0.24 0.23 | 0.00 0.49 | -0.66 -0.59", "As3 | 2.13 0.00 -1.34 | -0.23 -0.03 0.19 | -0.47 0.05 | -0.59 -0.65", "As4 | -2.13 0.00 -1.34 | 0.23 -0.03 0.19 | 0.47 0.05 | -0.59 -0.65", "In1 | 2.07 -2.08 -2.91 | 0.02 0.13 0.03 | -0.03 0.00 | 0.82 0.80", "In2 | -2.07 -2.08 -2.92 | -0.02 0.13 0.03 | 0.03 0.00 | 0.82 0.80", "Ga1 | 4.18 0.00 0.02 | -0.08 0.01 -0.13 | -0.02 0.00 | 0.80 0.78", "Ga2 | -4.18 0.00 0.02 | 0.08 0.01 -0.13 | 0.02 0.00 | 0.80 0.78", "As5 | -4.13 2.08 1.38 | 0.00 -0.02 -0.03 | -0.01 0.00 | -0.83 -0.84", "As6 | 4.13 2.08 1.38 | 0.00 -0.02 -0.03 | 0.01 0.00 | -0.83 -0.84", "As7 | -4.14 -2.08 1.38 | -0.04 0.03 -0.05 | -0.01 0.00 | -0.83 -0.83", "As8 | 4.14 -2.08 1.38 | 0.04 0.03 -0.05 | 0.01 0.00 | -0.83 -0.83", "As9 | 2.06 -4.17 -1.35 | 0.02 0.04 -0.05 | 0.00 0.00 | -0.83 -0.84", "As10 | -2.06 -4.17 -1.35 | -0.02 0.04 -0.05 | 0.00 0.00 | -0.83 -0.84"]}, "curves_in_HSE06": {"columns": "x | Q in u½Å | the cell's energy in eV above its own minimum, of v_Ga(-1) | of v_Ga(-2). Brackets mark a point that the curve leaves out, as one charge's electrons are changing their state there or before it, and a dash one that wasn't obtained.", "points": ["-2.13 | -14.69 | 2.598 | (3.622)", "-1.61 | -11.09 | 1.410 | 2.323", "-1.11 | -7.65 | 0.623 | 1.345", "-0.69 | -4.74 | 0.219 | 0.746", "0.00 | 0.00 | 0.000 | 0.223", "0.25 | 1.72 | 0.020 | 0.162", "0.50 | 3.45 | 0.068 | 0.090", "0.75 | 5.17 | (0.097) | 0.025", "1.00 | 6.89 | (0.101) | 0.000", "1.60 | 11.05 | (0.334) | 0.193", "2.05 | 14.10 | (0.770) | 0.621", "2.53 | 17.44 | (1.555) | 1.412", "3.03 | 20.89 | (2.728) | 2.606"]}, "host_crystal": {"primitive_cell_Å": ["4.1530 0.0000 0.0000", "0.0000 4.1530 0.0000", "0.0000 0.0000 5.9224"], "supercell_matrix": [[3, -3, 0], [3, 3, 0], [0, 0, 3]], "nearest_image_Å": 17.6, "means_over_directions_in_HSE06": {"optical_permittivity": 11.64, "static_permittivity": 14.2, "mean_longitudinal_optical_phonon_meV": 32}, "masses_of_one_band_and_valley_in_HSE06": {"electron": {"density_of_states": 0.037, "harmonic_mean": 0.037}, "hole": {"density_of_states": 0.45, "harmonic_mean": 0.088}}}, "notes_on_the_results": {"notes_with_values_in_HSE06_unless_they_name_another_method": ["In the search for starts v_Ga(-1) had another spin within 0.1 eV, so its spin is undecided.", "In r²SCAN the search's lowest v_Ga(-1) had a net spin of 2 μB, but that method's values here are at HSE06's spin.", "v_Ga(-1) has opposed moments, and may be a broken-symmetry stand-in for its true spin state.", "In HSE06 and DD-r²SCAN the carrier changes its orbital on the defect between the minima. The curves keep to one orbital, so barriers beyond that change are less sure.", "In HSE06 a second electron changes its orbital between the two states, so a real capture probably passes through an excited state.", "In HISS the two states didn't keep one localised orbital and their own minima along the line, so there are no curves.", "In r²SCAN part of the carrier's orbital lies far from the defect's middle, so its values may depend on the cell's size.", "In this host bonds that should be equal can come out slightly unequal. "]}, "run_times": ["HSE06 relaxation and search for lower electronic states in our DFT code, 3 runs (215 atoms): 32 to 80 s each on one H200.", "HSE06 in our DFT code: both charges' relaxations, the points of both curves, and the searches for lower electronic states (215 atoms): 425 s on one H200.", "HSE06 relaxation of the perfect supercell, and band edges in the primitive cell, in our DFT code (216 atoms): 19 s on one H200.", "HSE06 electron–phonon couplings with the band edges in our DFT code (215 atoms): 141 s on one H200.", "DD-r²SCAN in our DFT code: both charges' relaxations, the points of both curves, and the searches for lower electronic states (215 atoms): 491 s on one H200.", "DD-r²SCAN relaxation of the perfect supercell, and band edges in the primitive cell, in our DFT code (216 atoms): 24 s on one H200.", "HISS in our DFT code: both charges' relaxations, the points of both curves, and the searches for lower electronic states (215 atoms): 448 s on one H200.", "HISS relaxation of the perfect supercell, and band edges in the primitive cell, in our DFT code (216 atoms): 28 s on one H200.", "r²SCAN in our DFT code: both charges' relaxations, the points of both curves, and the searches for lower electronic states (215 atoms): 2,917 s on 32 vCPUs (AMD EPYC).", "r²SCAN relaxation of the perfect supercell, and band edges in the primitive cell, in our DFT code (216 atoms): 65 s on 32 vCPUs (AMD EPYC)."]}